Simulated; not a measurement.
{"formula": "RbBrCl3", "space_group": "P1", "property": "electric field gradients and quadrupole couplings", "method": {"name": "r²SCAN+rVV10", "program": "dft", "known_error": "In our tests on 74 crystals, 83 quadrupole couplings of various elements lay typically 10% from the measured ones, and within 25% four times in five, though small ones can be far off."}, "notes": ["The gradients are for atoms at rest. Vzz is the tensor's principal value of largest size. A coupling is the size of eQVzz/h, for the isotope's tabulated quadrupole moment Q (Stone, IAEA, INDC(NDS)-0833, 2021). A site's number counts its element's sites in the structure's order.", "The remaining notes are on the crystal's structure and ground state.", "The gap of a halide in r²SCAN+rVV10 is typically 25 to 35% too narrow, by our tests."], "caution": "Some of these results are doubtful; see the notes after them.", "values": {"sites": {"Rb1": {"Vzz_1e21_V_per_m2": 2.87, "asymmetry": 0.84, "isotope": "87Rb", "quadrupole_coupling_size_MHz": 9.26, "highest_NQR_line_MHz": 5.15}, "Rb2": {"Vzz_1e21_V_per_m2": 2.28, "asymmetry": 0.98, "isotope": "87Rb", "quadrupole_coupling_size_MHz": 7.37, "highest_NQR_line_MHz": 4.24}, "Br1": {"Vzz_1e21_V_per_m2": 117, "asymmetry": 0.0, "isotope": "79Br", "quadrupole_coupling_size_MHz": 875, "highest_NQR_line_MHz": 438}, "Br2": {"Vzz_1e21_V_per_m2": 111, "asymmetry": 0.13, "isotope": "79Br", "quadrupole_coupling_size_MHz": 828, "highest_NQR_line_MHz": 415}, "Cl1": {"Vzz_1e21_V_per_m2": 52.0, "asymmetry": 0.05, "Vzz_axis": "towards a neighbouring Cl", "isotope": "35Cl", "quadrupole_coupling_size_MHz": 103, "highest_NQR_line_MHz": 51.4}, "Cl2": {"Vzz_1e21_V_per_m2": 48.9, "asymmetry": 0.04, "Vzz_axis": "towards a neighbouring Cl", "isotope": "35Cl", "quadrupole_coupling_size_MHz": 96.5, "highest_NQR_line_MHz": 48.3}, "Cl3": {"Vzz_1e21_V_per_m2": 17.5, "asymmetry": 0.33, "Vzz_axis": "towards a neighbouring Br", "isotope": "35Cl", "quadrupole_coupling_size_MHz": 34.6, "highest_NQR_line_MHz": 17.6}, "Cl4": {"Vzz_1e21_V_per_m2": 27.3, "asymmetry": 0.05, "Vzz_axis": "towards a neighbouring Br", "isotope": "35Cl", "quadrupole_coupling_size_MHz": 54.0, "highest_NQR_line_MHz": 27.0}, "Cl5": {"Vzz_1e21_V_per_m2": 30.9, "asymmetry": 0.1, "Vzz_axis": "towards a neighbouring Br", "isotope": "35Cl", "quadrupole_coupling_size_MHz": 61.1, "highest_NQR_line_MHz": 30.6}, "Cl6": {"Vzz_1e21_V_per_m2": 23.2, "asymmetry": 0.04, "Vzz_axis": "towards a neighbouring Br", "isotope": "35Cl", "quadrupole_coupling_size_MHz": 45.8, "highest_NQR_line_MHz": 22.9}}}, "structure": {"cell": {"a": 5.274, "b": 6.99, "c": 8.746, "alpha": 83.13, "beta": 91.97, "gamma": 78.43}, "sites": [["Rb", "1a", 0, 0, 0], ["Rb", "1a", 0.4855, 0.3805, 0.4822], ["Br", "1a", 0.036, 0.4847, 0.1582], ["Br", "1a", 0.7233, 0.6729, 0.7485], ["Cl", "1a", 0.0111, 0.857, 0.524], ["Cl", "1a", 0.2141, 1.0038, 0.3666], ["Cl", "1a", 0.4417, 0.2371, 0.1368], ["Cl", "1a", 0.4842, 0.9934, 0.7722], ["Cl", "1a", 0.6558, 0.7075, 0.1935], ["Cl", "1a", 0.9907, 0.3568, 0.713]], "relaxed_in": "r²SCAN+rVV10", "starting_structure": "a calculated one from the Open Quantum Materials Database"}, "ground_state": {"method": "r²SCAN+rVV10", "program": "dft", "energy_above_hull_meV_per_atom": 14, "magnetic_order": "none"}, "notes_on_the_results": {"notes": ["By Löwdin's projections, Cl1's p orbital along the axis of Vzz holds 1.12 electrons, and the two across it 1.98 each on average; Cl2's p orbital along the axis of Vzz holds 1.15 electrons, and the two across it 1.98 each on average; Cl5's p orbital along the axis of Vzz holds 1.41 electrons, and the two across it 1.97 each on average. These counts move charge from anions to cations, so they compare only between sites with like neighbours, and to about 0.03 electron. In our tests such counts followed large changes of a gradient, but not always those of about 10%.", "Where the asymmetry is near 1, Vzz's sign and axis say little."]}, "run_times": {"this_property": ["r²SCAN+rVV10 single point with electric field gradients (10 atoms, 140 k-points): 15 s on 16 vCPUs (Intel Xeon).", "r²SCAN+rVV10 single point (10 atoms, 140 k-points): 19 s on 16 vCPUs (AMD EPYC).", "Together these used 9.1 vCPU-minutes."]}}